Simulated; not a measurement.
{"formula": "Rb2Zn(H2P2O7)2·2H2O", "space_group": "P-1", "property": "electric field gradients and quadrupole couplings", "method": {"name": "r²SCAN", "program": "dft", "known_error": "In our tests on 74 crystals, 83 quadrupole couplings of various elements lay typically 10% from the measured ones, and within 25% four times in five, though small ones can be far off."}, "notes": ["The gradients are for atoms at rest. Vzz is the tensor's principal value of largest size. A coupling is the size of eQVzz/h, for the isotope's tabulated quadrupole moment Q (Stone, IAEA, INDC(NDS)-0833, 2021). A site's number counts its element's sites in the structure's order.", "Our tests had no ²H. Where water or a CH₃, NH₃ or NH₄ group turns, a measured coupling is an average, and can be far smaller.", "The remaining notes are on the crystal's structure and ground state.", "The gap in r²SCAN is typically 20 to 30% too narrow, by our tests."], "caution": "Some of these results are doubtful; see the notes after them.", "values": {"sites": {"Rb": {"Vzz_1e21_V_per_m2": -3.33, "asymmetry": 0.26, "isotope": "87Rb", "quadrupole_coupling_size_MHz": 10.8, "highest_NQR_line_MHz": 5.44}, "Zn": {"Vzz_1e21_V_per_m2": -0.62, "asymmetry": 0.93, "Vzz_axis": "at 13° to its shortest bond (to O)", "isotope": "67Zn", "quadrupole_coupling_size_MHz": 1.82, "highest_NQR_line_MHz": 0.486}, "H1": {"Vzz_1e21_V_per_m2": 3.4, "asymmetry": 0.13, "isotope": "2H", "quadrupole_coupling_size_MHz": 0.235, "highest_NQR_line_MHz": 0.184}, "H2": {"Vzz_1e21_V_per_m2": 3.4, "asymmetry": 0.13, "isotope": "2H", "quadrupole_coupling_size_MHz": 0.235, "highest_NQR_line_MHz": 0.184}, "H3": {"Vzz_1e21_V_per_m2": 2.03, "asymmetry": 0.17, "isotope": "2H", "quadrupole_coupling_size_MHz": 0.14, "highest_NQR_line_MHz": 0.111}, "H4": {"Vzz_1e21_V_per_m2": 2.09, "asymmetry": 0.16, "isotope": "2H", "quadrupole_coupling_size_MHz": 0.145, "highest_NQR_line_MHz": 0.114}, "P1": {"Vzz_1e21_V_per_m2": 5.22, "asymmetry": 0.99}, "P2": {"Vzz_1e21_V_per_m2": 5.58, "asymmetry": 0.78}, "O1": {"Vzz_1e21_V_per_m2": -13.5, "asymmetry": 0.73, "isotope": "17O", "quadrupole_coupling_size_MHz": 8.36, "highest_NQR_line_MHz": 2.31}, "O2": {"Vzz_1e21_V_per_m2": 12.6, "asymmetry": 0.56, "isotope": "17O", "quadrupole_coupling_size_MHz": 7.81, "highest_NQR_line_MHz": 2.22}, "O3": {"Vzz_1e21_V_per_m2": 8.57, "asymmetry": 0.32, "isotope": "17O", "quadrupole_coupling_size_MHz": 5.31, "highest_NQR_line_MHz": 1.56}, "O4": {"Vzz_1e21_V_per_m2": 8.32, "asymmetry": 0.19, "isotope": "17O", "quadrupole_coupling_size_MHz": 5.15, "highest_NQR_line_MHz": 1.53}, "O5": {"Vzz_1e21_V_per_m2": 10.9, "asymmetry": 0.78, "isotope": "17O", "quadrupole_coupling_size_MHz": 6.73, "highest_NQR_line_MHz": 1.85}, "O6": {"Vzz_1e21_V_per_m2": 8.21, "asymmetry": 0.31, "isotope": "17O", "quadrupole_coupling_size_MHz": 5.08, "highest_NQR_line_MHz": 1.5}, "O7": {"Vzz_1e21_V_per_m2": 8.45, "asymmetry": 0.52, "isotope": "17O", "quadrupole_coupling_size_MHz": 5.23, "highest_NQR_line_MHz": 1.5}, "O8": {"Vzz_1e21_V_per_m2": 11.2, "asymmetry": 0.83, "isotope": "17O", "quadrupole_coupling_size_MHz": 6.96, "highest_NQR_line_MHz": 1.89}}}, "structure": {"cell": {"a": 6.93, "b": 7.382, "c": 7.735, "alpha": 81.46, "beta": 70.85, "gamma": 85.33}, "sites": [["Rb", "2i", 0.4023, 0.7777, 0.2084], ["Zn", "1a", 0, 0, 0], ["H", "2i", 0.1163, 0.3208, 0.7902], ["H", "2i", 0.1208, 0.1861, 0.6478], ["H", "2i", 0.2369, 0.4639, 0.0424], ["H", "2i", 0.4239, 0.2338, 0.4176], ["P", "2i", 0.1551, 0.2324, 0.2576], ["P", "2i", 0.2616, 0.6951, 0.7457], ["O", "2i", 0.0537, 0.2125, 0.7747], ["O", "2i", 0.0864, 0.7339, 0.6475], ["O", "2i", 0.1908, 0.1147, 0.1064], ["O", "2i", 0.2345, 0.1562, 0.4134], ["O", "2i", 0.2462, 0.4255, 0.1724], ["O", "2i", 0.2373, 0.5015, 0.8444], ["O", "2i", 0.2537, 0.8418, 0.8633], ["O", "2i", 0.4533, 0.7084, 0.5691]], "relaxed_in": "r²SCAN", "starting_structure": "a calculated one from the Materials Project"}, "ground_state": {"method": "r²SCAN", "program": "dft", "energy_above_hull_meV_per_atom": 0, "magnetic_order": "none"}, "notes_on_the_results": {"notes": ["Where the asymmetry is near 1, Vzz's sign and axis say little."]}, "run_times": {"this_property": ["r²SCAN single point with electric field gradients (31 atoms, 120 k-points): 14 s on 16 vCPUs (AMD EPYC)."]}}